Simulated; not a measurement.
{"series": "Al(CH3)3* + RhCl3* → Al(CH3)3Cl* + RhCl2*, on the clean faces of conductors", "what_changes": "the face", "about": "These values are gathered from the members' own records, and the series may have further members that aren't given here. A pair of members is compared in the methods that have both. The methods disagree on it if two put it in opposite orders, each by more than any stated margin, and it's otherwise too close to tell if one is within that margin. Signs are counted likewise. A percentage is null where the mean size is within the margin. Agreement between methods doesn't show that they're right.", "quantities": [{"quantity": "the reaction's energy, in eV", "methods_and_checks": ["Plane-wave PAW DFT. rev-vdW-DF2 made the structures and vibrations, from starts that learned potentials proposed, and r²SCAN+rVV10, optB88-vdW and RPBE are single points on those structures. optB88-vdW is close kin to rev-vdW-DF2, so their agreement shows little, and RPBE has no dispersion, so it binds large fragments too weakly. A star marks what is adsorbed. Each fragment is alone in its cell on a clean face, where a film that grows is crowded and rough. Energies are electronic, with no zero-point energy unless they say so. Against 9 binding energies of H, O and small molecules on Ru, Rh and Ir, derived from measurements, the mean absolute error was 0.33 eV (29% of the mean size) in rev-vdW-DF2, 0.49 (43%) in r²SCAN+rVV10, 0.33 (29%) in optB88-vdW and 0.29 (25%) in RPBE. In rev-vdW-DF2, all of them were too strong. RPBE's error is mostly that of NH₃ and two alkanes, which it binds too weakly or not at all. In rev-vdW-DF2, 7 differences between them of over 0.2 eV (0.61 on average) were 25% off, and 100% had the right sign. So rev-vdW-DF2 missed our pass mark (0.2 eV and 25%, with differences under 50% off and 85% right in sign). Trends between faces are barely tested. No measured case had a halogen, a precursor or a large ligand, or was on Mo or a compound. In all 26 whole reactions that were checked against tabulated enthalpies (of metal halides, carbonyls and RuO₄), all four methods put the way from the gaseous precursor to the film too far uphill, by a mean 1.6 to 1.9 eV a molecule (47% to 57% of the mean size). Their spread doesn't show this error, and how it's shared among the steps is unknown."], "members": [{"member": "Rh(111)", "note": "Al(CH3)3Cl* has a pose 1.26 eV lower in rev-vdW-DF2 that counts as broken, though its Al–C distance is only 2.71 Å, so its energy depends on where a bond is taken to end.", "rev-vdW-DF2": 1.01, "r²SCAN+rVV10": 1.14, "optB88-vdW": 0.88, "RPBE": 0.54}, {"member": "RhAl(110)", "note": "Al(CH3)3Cl* has a pose 0.47 eV lower in rev-vdW-DF2 that counts as broken, though its Al–C distance is only 2.76 Å, so its energy depends on where a bond is taken to end.", "rev-vdW-DF2": -0.42, "r²SCAN+rVV10": -0.41, "optB88-vdW": -0.43, "RPBE": -0.41}], "agreement": {"margin": 0.05, "all methods but RPBE": {"on_each_member's_sign": {"agree": 2, "disagree": 0}, "on_each_pair's_order": {"agree": 1, "disagree": 0}}, "all methods": {"on_each_member's_sign": {"agree": 2, "disagree": 0}, "on_each_pair's_order": {"agree": 1, "disagree": 0}}, "r²SCAN+rVV10 against rev-vdW-DF2": {"on_each_member's_sign": {"agree": 2, "disagree": 0}, "on_each_pair's_order": {"agree": 1, "disagree": 0}, "mean_difference": 0.07, "mean_absolute_difference_as_percent_of_the_mean_size": 9.8, "mean_absolute_difference_in_changes_between_members_as_percent_of_their_mean_size": 8.4}, "optB88-vdW against rev-vdW-DF2": {"on_each_member's_sign": {"agree": 2, "disagree": 0}, "on_each_pair's_order": {"agree": 1, "disagree": 0}, "mean_difference": -0.07, "mean_absolute_difference_as_percent_of_the_mean_size": 9.8, "mean_absolute_difference_in_changes_between_members_as_percent_of_their_mean_size": 8.4}, "RPBE against rev-vdW-DF2": {"on_each_member's_sign": {"agree": 2, "disagree": 0}, "on_each_pair's_order": {"agree": 1, "disagree": 0}, "mean_difference": -0.23, "mean_absolute_difference_as_percent_of_the_mean_size": 33.6, "mean_absolute_difference_in_changes_between_members_as_percent_of_their_mean_size": 33.6}}}, {"quantity": "the barrier, as the rise from the reactants to the highest of them, the top and the products, in eV", "methods_and_checks": ["Plane-wave PAW DFT. rev-vdW-DF2 made the structures and vibrations, from starts that learned potentials proposed, and r²SCAN+rVV10, optB88-vdW and RPBE are single points on those structures. optB88-vdW is close kin to rev-vdW-DF2, so their agreement shows little, and RPBE has no dispersion, so it binds large fragments too weakly. A star marks what is adsorbed. Each fragment is alone in its cell on a clean face, where a film that grows is crowded and rough. Energies are electronic, with no zero-point energy unless they say so. Against 15 barriers of small molecules on Ru, Rh, Ir and NiAl, derived from measurements (three are those of functionals that match molecular beams, one of them RPBE), the mean absolute error was 0.41 eV (46% of the mean size) in rev-vdW-DF2, 0.50 (55%) in r²SCAN+rVV10, 0.35 (39%) in optB88-vdW and 0.16 (18%) in RPBE. On average rev-vdW-DF2 put the 7 from the gas 0.56 eV (77%) too low, the 5 splittings on the surface 0.29 eV (31%) too low and the 3 recombinations 0.28 eV (22%) too high. In rev-vdW-DF2, 29 differences between them of over 0.2 eV (0.87 on average) were 58% off, and 86% had the right sign. So rev-vdW-DF2 missed our pass mark (0.2 eV and 25%, with differences under 50% off and 85% right in sign). RPBE met it. Trends between faces are barely tested. No measured case had a halogen, a precursor or a large ligand, or was on Mo or a silicide. In all 26 whole reactions that were checked against tabulated enthalpies (of metal halides, carbonyls and RuO₄), all four methods put the way from the gaseous precursor to the film too far uphill, by a mean 1.6 to 1.9 eV a molecule (47% to 57% of the mean size). Their spread doesn't show this error, and how it's shared among the steps is unknown."], "members": [{"member": "Rh(111)", "note": "On the lowest proposed path DFT couldn't converge this step's saddle, so the barrier is only an estimate, which may be too high or too low. Further bonds part past its top. Al(CH3)3Cl* has a pose 1.26 eV lower in rev-vdW-DF2 that counts as broken, though its Al–C distance is only 2.71 Å, so its energy depends on where a bond is taken to end. ", "rev-vdW-DF2": 1.01, "r²SCAN+rVV10": 1.14, "optB88-vdW": 0.88, "RPBE": 0.87}, {"member": "RhAl(110)", "note": "Further bonds part past its top. Al(CH3)3Cl* has a pose 0.47 eV lower in rev-vdW-DF2 that counts as broken, though its Al–C distance is only 2.76 Å, so its energy depends on where a bond is taken to end. ", "rev-vdW-DF2": 0.25, "r²SCAN+rVV10": 0.21, "optB88-vdW": 0.26, "RPBE": 0.37}], "agreement": {"margin": 0.05, "all methods but RPBE": {"on_each_member's_sign": {"agree": 2, "disagree": 0}, "on_each_pair's_order": {"agree": 1, "disagree": 0}}, "all methods": {"on_each_member's_sign": {"agree": 2, "disagree": 0}, "on_each_pair's_order": {"agree": 1, "disagree": 0}}, "r²SCAN+rVV10 against rev-vdW-DF2": {"on_each_member's_sign": {"agree": 2, "disagree": 0}, "on_each_pair's_order": {"agree": 1, "disagree": 0}, "mean_difference": 0.045, "mean_absolute_difference_as_percent_of_the_mean_size": 13.5, "mean_absolute_difference_in_changes_between_members_as_percent_of_their_mean_size": 22.4}, "optB88-vdW against rev-vdW-DF2": {"on_each_member's_sign": {"agree": 2, "disagree": 0}, "on_each_pair's_order": {"agree": 1, "disagree": 0}, "mean_difference": -0.06, "mean_absolute_difference_as_percent_of_the_mean_size": 11.1, "mean_absolute_difference_in_changes_between_members_as_percent_of_their_mean_size": 18.4}, "RPBE against rev-vdW-DF2": {"on_each_member's_sign": {"agree": 2, "disagree": 0}, "on_each_pair's_order": {"agree": 1, "disagree": 0}, "mean_difference": -0.01, "mean_absolute_difference_as_percent_of_the_mean_size": 20.6, "mean_absolute_difference_in_changes_between_members_as_percent_of_their_mean_size": 34.2}}}]}